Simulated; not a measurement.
{"what": "Modifying a surface, as before an etch: added HCl, on bare rutile GeO₂(110)", "coverage": "3 HCl molecules in the cell, which is 2.8 per nm², or 1/2 for each (1×1) cell of the unreconstructed face", "series": "The coverage changes, through 1, 2, 3, 4, 6 and 9 in the cell.", "method": "Plane-wave PAW DFT in our DFT code, with a smooth cutoff centred on 570 eV, a Γ-centred 2×2 mesh, a dipole correction, and Gaussian smearing of 0.02 eV, extrapolated to zero. Slabs and gases were relaxed in r²SCAN+rVV10. RPBE, rev-vdW-DF2 and HSE06 are single points on the r²SCAN+rVV10 structures and lattice, and of those only rev-vdW-DF2 has dispersion. The cell keeps the untreated lattice, so a modified layer can be strained. Energies have no zero-point, thermal or spin–orbit terms, and none is a barrier. Each slab's energy had a search for lower electronic states, spin-polarised ones included (a lighter one in HSE06). Each gas is the lowest of a few shapes, in each functional's own lowest spin, which needn't be the measured ground state.", "starting_surface": "Ge₄₈O₉₆, over 107.1 Å². The slab was cut from the bulk crystal, with 4 trilayers, of which the lowest 2 are held. Its back is bare and relaxed. Binding on this face changes with the number of layers. On the bare slab, split water is bound about 0.1 eV (7%) more weakly than with five or six.", "search": "Basin hopping with short anneals, on the learned potentials PET-MAD-XS and PET-MAD-S (1.6), which have no spin, tried 7,149 structures, with the added atoms on the surface, in its bonds and beneath it. The lowest structures at a lower coverage (repeated at other sites) and with other added elements were also tried here, first on a learned potential. The surface's own atoms could move, but none was added or lost. A structure didn't count if a molecule had come off (but for a hydride that hydrogen bonds hold), if two like added atoms had bonded, if one lay among the held atoms, or if it stood over 6 Å above the starting top. DFT calculated 16 of them and relaxed 10, with PET-MAD-S choosing the optimiser's steps. The lowest in this cell needn't be the real surface's form, nor one that it can reach.", "known_errors": "This surface's values haven't been checked against measurements. On elemental metals, r²SCAN+rVV10 overbound 14 measured adatoms by a mean 12% of their bonds (0.41 eV), and RPBE erred by 5%. Against nine measured enthalpies of reactions among main-group gases, the bare electronic energies were off by a mean 2% (0.16 eV) in r²SCAN+rVV10, 8% in RPBE, 5% in rev-vdW-DF2 and 2% in HSE06. Against four of tungsten's fluorides, which also lack spin–orbit coupling, r²SCAN+rVV10 overbound by a mean 7% (0.9 eV). Removal energies haven't been checked against measurements, and aren't etch rates. They can jump by several eV between coverages, with how well the hole heals. Of about 1,600 whose remaining atoms another calculation also reached, a fifth were over 10% lower with the rest in its lowest known form. RPBE's removal energies can be far below the others'. In one test each on Si, TiN and HfO₂, relaxing the slabs in RPBE at its own volume raised them by 1, 5 and 19% (up to 0.65 eV), which closed under a fifth of that difference. A second search, twice as hard and from another seed, ended over 0.05 eV a cell above or below the first in 3 of 78 plain overlayers, and in 33 of 76 rebuilt layers. Those 33 differed by a median 3% of the mean reaction energy (0.04 eV), and four by over 10%. On the same structures and one k-point, VASP differed from our DFT code by a mean 0.7% in both 173 reaction energies (0.01 eV) and 100 removal energies (0.03 eV).", "lowest_structure_in_r²SCAN+rVV10": "The added atoms lie on the surface, and break none of its back bonds. Still whole: 0 of the 3 HCl.", "reaction_energies_eV (negative is downhill)": [{"reaction": "HCl(g) → HCl(surface, split or whole)", "mean_from_the_starting_surface": {"r²SCAN+rVV10": -1.8, "RPBE": -0.89, "rev-vdW-DF2": -1.54, "HSE06": -1.46}, "methods_on_its_sign": "they agree", "mean_from_2_to_3_in_the_cell": {"r²SCAN+rVV10": -1.71, "RPBE": -0.84, "rev-vdW-DF2": -1.48, "HSE06": -1.36}}], "taking_off_an_atom": {"about": "The energy to take one atom of the surface into the gas, alone or with ligands from within 5 Å. PET-MAD-S ranked up to 12 unlike atoms that have enough within that reach, mostly with only their own and the nearest others, and DFT relaxed what the easiest of those left behind. That had no further search, so each value is an upper bound on its reaction's energy in this cell. A lone atom was taken from a modified site. Bonds and moves are net changes, since a like atom can drop into the hole. Only these products were tried.", "from_this_surface": [{"leaves_as": "H₂O(g)", "its_unpaired_electrons_in_r²SCAN+rVV10": 0, "energy_eV": {"r²SCAN+rVV10": 3.52, "RPBE": 1.98, "rev-vdW-DF2": 2.98, "HSE06": 3.03}, "methods_on_the_sign": "they agree", "bonds_cut": {"Ge–O": 2, "O–H": 2}, "its_ligands": "It had none of its 2 ligands, and took 2 from other atoms.", "atoms_tried": 3, "largest_move_of_the_rest_Å": 0.33}]}, "the_modified_layer": {"about": "All in r²SCAN+rVV10, as means over each group. For the surface's own atoms, two numbers are the values before and after the modification. Bonds are judged by distance. A back bond joins two of the starting surface's atoms, other than H and terminal groups, and counts as broken once it's 25% longer or another atom has gone into it. ICOHP (more negative for a stronger covalent bond, and not a bond energy) and the bond order ICOBI come from our DFT code's own, still provisional projection, and compare only between bonds of the same elements. Bader's charges are left out where their basins are in doubt. Löwdin's depend on the projection, and show only trends.", "added_atoms": [{"atoms": "3 Cl, bonded to 1 Ge", "height_over_those_Å": 2.24, "Bader_charge_e": -0.58, "Löwdin_charge_e": -0.29, "Cl–Ge": {"length_Å": 2.243, "ICOHP_eV": -5.62, "ICOBI": 0.7}}, {"atoms": "3 H, bonded to 1 O", "height_over_those_Å": 0.61, "Bader_charge_e": 0.64, "Löwdin_charge_e": 0.41, "H–O": {"length_Å": 0.985, "ICOHP_eV": -8.82, "ICOBI": 0.72}}], "lowest_and_highest_added_atom_over_the_starting_top_Å": [0.63, 1.05], "mean_distance_to_the_nearest_like_added_atom_Å": {"Cl": 5.74, "H": 5.74}, "the_surface's_atoms": [{"atoms": "3 Ge, bonded to 1 Cl of the added atoms", "rise_Å": 0.28, "Bader_charge_e": [2.53, 2.47], "change_of_Löwdin_charge_e": -0.16, "back_bonds_an_atom": {"before": 5.0, "kept": 5.0}, "kept_back_bonds": {"to": "O", "length_Å": [1.852, 1.921], "ICOHP_eV": [-6.25, -5.27], "ICOBI": [0.613, 0.505]}}, {"atoms": "3 O, bonded to 1 H of the added atoms", "rise_Å": 0.02, "Bader_charge_e": [-1.23, -1.25], "change_of_Löwdin_charge_e": 0.1, "back_bonds_an_atom": {"before": 2.0, "kept": 2.0}, "kept_back_bonds": {"to": "Ge", "length_Å": [1.787, 1.916], "ICOHP_eV": [-7.64, -5.31], "ICOBI": [0.73, 0.499]}}], "broken_back_bonds_in_the_cell": 0}, "levels_eV": {"about": "The edges are the highest filled and lowest empty levels on the mesh, from the vacuum over the top face. The whole slab's are often states of its untreated back, so the upper half's take only levels with a third or more of their weight above about the starting slab's middle, and can jump by 1 eV or more as a level crosses that share. They are a thin slab's, which may be surface states, and aren't the bulk's ionisation energy or electron affinity.", "edges": {"r²SCAN+rVV10": {"before": {"whole_slab": [-8.27, -5.98], "upper_half": [-8.28, -5.98]}, "after": {"whole_slab": [-8.01, -5.62], "upper_half": [-8.24, -5.0]}}, "HSE06": {"before": {"whole_slab": [-9.12, -5.65], "upper_half": [-9.13, -5.65]}, "after": {"whole_slab": [-8.85, -5.28], "upper_half": [-9.08, -4.64]}}}, "rise_of_the_vacuum_level_over_the_held_atoms'_potential": {"r²SCAN+rVV10": -0.25, "RPBE": -0.17, "rev-vdW-DF2": -0.26, "HSE06": -0.26}}, "other_structures": {"others_that_r²SCAN+rVV10_relaxed_to_within_0.01_to_0.2_eV_a_cell": 0}, "structure": {"about": "Relaxed in r²SCAN+rVV10, in Cartesian Å, and without its 102 deepest atoms.", "cell": [[10.619, 0.0, 0.0], [3.333, 10.083, 0.0], [0.0, 0.0, 31.0]], "added": ["Cl 2.73 6.01 14.98", "Cl 8.70 2.65 14.98", "Cl 7.38 9.37 14.98", "H 12.08 7.77 14.56", "H 7.43 4.40 14.56", "H 2.78 1.04 14.56"], "others": ["O 2.33 1.67 13.95", "O 6.98 5.03 13.95", "O 11.63 8.39 13.95", "O 10.59 0.04 13.87", "O 4.62 3.40 13.87", "O 9.27 6.76 13.87", "Ge 8.79 2.52 12.74", "Ge 2.82 5.88 12.74", "Ge 7.48 9.24 12.74", "Ge 3.51 2.56 12.74", "Ge 8.16 5.93 12.74", "Ge 12.81 9.29 12.74", "Ge 1.11 0.83 12.74", "Ge 5.76 4.19 12.74", "Ge 10.41 7.55 12.74", "O 10.69 2.45 12.72", "O 2.30 4.06 12.72", "O 4.72 5.81 12.72", "O 6.95 7.42 12.72", "O 9.37 9.17 12.72", "O 8.27 0.70 12.72", "O 11.55 6.00 12.65", "O 9.28 4.36 12.65", "O 3.31 7.72 12.65", "O 5.58 9.36 12.65", "O 4.63 1.00 12.65", "O 6.90 2.64 12.65", "Ge 6.45 0.86 12.42", "Ge 11.10 4.22 12.42", "Ge 5.14 7.58 12.42", "O 2.31 1.70 11.52", "O 6.96 5.06 11.52", "O 11.61 8.42 11.52", "O 10.59 0.04 11.43", "O 4.62 3.40 11.43", "O 9.27 6.76 11.43", "O 8.80 2.51 10.74", "O 2.83 5.87 10.74", "O 7.48 9.23 10.74", "O 11.12 4.20 10.64", "O 5.15 7.56 10.64", "O 6.47 0.84 10.64"]}, "run_times": ["r²SCAN+rVV10 relaxation of the starting surface in our DFT code, with other functionals' single points (144 atoms): 1,311 s on 16 vCPUs (Intel Xeon).", "r²SCAN+rVV10 relaxations of a gas in our DFT code, with other functionals' single points, 2 runs (2 to 3 atoms): 291 to 800 s each on 8 vCPUs (AMD EPYC).", "relaxations with the treatment undone, on the learned potential PET-MAD-S (1.6): 52 s on 16 vCPUs (Intel Xeon).", "HSE06 single points in our DFT code, from r²SCAN+rVV10's states, 2 runs (144 to 150 atoms): 51 to 91 s each on one H100.", "basin hopping on the learned potentials PET-MAD-XS and PET-MAD-S (1.6), 2 runs (150 atoms): 2,789 to 3,495 s each on 16 vCPUs (AMD EPYC).", "r²SCAN+rVV10 relaxations of a coverage's candidates in our DFT code, with other functionals' single points (150 atoms): 1,674 s on 16 vCPUs (AMD EPYC).", "relaxations with a learned potential, and not DFT, 2 runs (150 atoms): 2 s each on one shared H100.", "r²SCAN+rVV10 relaxations of the surfaces that products leave behind, in our DFT code, with other functionals' single points (147 atoms): 823 s on 16 vCPUs (Intel Xeon 6975P-C)."]}